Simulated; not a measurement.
{"formula": "MgNiRh4In2", "space_group": "P4/mmm", "property": "magnetocrystalline anisotropy and orbital moments", "method": {"name": "r²SCAN with spin–orbit coupling, in the projected form, by second variation, summed by tetrahedra", "program": "dft", "known_error": "On 20 ferromagnetic metals in our tests, given their measured structures and orders, it had the measured easy direction for 16 and the anisotropy constant within a factor of two for 10, but another order can reverse its sign. r²SCAN has no unique form for spins that can tilt. On 60 random magnets with small cells, in the DFT code but with smearing, older PAW data and coarser k-meshes, the spin–orbit part in its multicollinear form, which we trust less, differed from the projected form's by a median of 21%, and had the other sign for 6. In the projected form, second variation came within 10% of self-consistent runs for 56 of the 58 of those that had both."}, "notes": ["The anisotropy is for 0 K, and includes the dipolar energy. We haven't tested the orbital moments against measurements.", "The remaining notes are on the crystal's structure and ground state.", "r²SCAN can give a metal moments that are too large, or that the real one lacks, and can choose the wrong order."], "caution": "Some of these results are doubtful; see the notes after them.", "structure": {"cell": {"a": 4.398, "c": 6.224}, "sites": [["Mg", "1a", 0, 0, 0], ["Ni", "1d", 0.5, 0.5, 0.5], ["Rh", "4i", 0, 0.5, 0.2589], ["In", "1b", 0, 0, 0.5], ["In", "1c", 0.5, 0.5, 0]], "relaxed_in": "r²SCAN", "starting_structure": "a calculated one from the Open Quantum Materials Database"}, "values": {"anisotropy_constant_MJ_per_m3": -0.03, "anisotropy_energy_meV_per_magnetic_atom": -0.023, "easy_plane_at_right_angles_to": "c", "direction_is_clear_of_the_k_point_error": false, "spin_magnetisation_T": 0.23, "orbital_moments_μB": {"spins along c": {"Ni": 0.1, "Rh": 0.02}, "spins along [110]": {"Ni": 0.1, "Rh": 0.018}}}, "ground_state": {"method": "r²SCAN", "program": "dft", "energy_above_hull_meV_per_atom": 52, "magnetic_order": "ferromagnetic"}, "notes_on_the_results": {"notes": ["Spin–orbit coupling is added to the collinear state by second variation. In r²SCAN the spin moments within atomic spheres are Ni 1.20, Rh 0.35 μB. The magnetic atoms are taken to be those of Ni.", "The spins come out lying in the plane at right angles to c. Along c they cost 0.0229 meV per magnetic atom more, so K = −0.0304 MJ/m³, to within about 0.0303 from the k-points and how they are summed. K is too near its error, so which direction is easier isn't settled.", "In meV per magnetic atom, the energy along [110] less that along c is made of −0.0239 from spin–orbit coupling in second variation with smearing, +0.0030 from removing the smearing and −0.0019 from the dipolar fields between the atoms (without a sample's shape). Half the change in each element's spin–orbit energy is Mg −0.0001, Ni +0.1496, Rh −0.1635, In +0.0046. That splits what two elements cause together equally between them, and would add up to the first part if second order were exact.", "Orbital moments are means over a site's atoms, projected on orthogonalised (Löwdin) atomic orbitals, in second variation, and positive where parallel to the atom's spin.", "The anisotropy field 2|K|/M would be 0.338 T, but no field, magnetic hardness or energy product is given as a value, since K's sign isn't settled.", "The elements' parts nearly cancel, so second variation may be far off a self-consistent result.", "The dipolar part is summed over the spin density of the run without spin–orbit coupling. It leaves out each atom's field on itself, taking an atom to be all the points that lie nearest to it. With touching spheres as the atoms, it would be −0.0020 meV per magnetic atom, in place of −0.0019.", "In its projected form, r²SCAN sees the spin density only along the direction that is being tested, so a tilt of the spins away from that direction has no exchange field.", "By the DFT code's own check, second variation's spin–orbit part may be off even in sign, through terms of higher order in the coupling or too coarse a k-mesh.", "The finest k-mesh has 3,456 points. The directions' energies are summed on it by tetrahedra, which have no smearing but converge more slowly with the k-mesh. The density, the spin and orbital moments and the elements' shares have a Gaussian smearing of 0.1 eV. The PAW data and the cutoff, of 528 eV, are the defaults of the DFT code."]}, "run_times": {"this_property": ["r²SCAN single point (8 atoms, 432 k-points, spin-polarised): 28 s on 4 vCPUs (Intel Xeon).", "NumPy and SciPy, dipolar sum over the spin density: 4 s on 4 vCPUs (Intel Xeon).", "r²SCAN single point with force-theorem magnetic anisotropy, continued from the converged state (8 atoms, 432 k-points, 3,456-point k-mesh for the non-self-consistent bands, spin-polarised): 3.2 min on 4 vCPUs (Intel Xeon).", "Together these used 15 vCPU-minutes."]}}